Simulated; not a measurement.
{"formula": "SrIn2UBr8", "space_group": "P-1", "property": "refractive index and optical absorption", "method": {"name": "r²SCAN+U by independent particles, moved to HSE06's gap, without excitons, local fields, phonons or spin–orbit coupling", "program": "dft", "known_error": "We have no test on magnets, and in our tests on 54 other crystals with direct gaps over 1.2 eV, it missed the refractive index measured below the gap by 3% on average."}, "notes": ["Spin–orbit coupling, which is left out, splits a partly filled f shell, and may change the gap and this spectrum markedly.", "The onsets share the error of HSE06's gap. We have no test on such magnets, and in our tests on four magnetic dioxides of actinides HSE06 missed the measured gap by 0.3 eV on average.", "Coordinates of k are in the reciprocal axes of the conventional cell.", "The remaining notes are on the crystal's structure and ground state.", "The ground state's moments on uranium are the spins alone, without the orbital moments that spin–orbit coupling brings. The real moments on uranium, and their order, may be quite different, or they may vanish.", "An order of f orbitals can distort a crystal far more here than it really does.", "In our tests on UO₂, CeO₂ and CeF₃, the gap in r²SCAN+U was about 1 to 3 eV too narrow (against the measured gaps in Chen and Kaltsoyannis, J. Phys. Chem. C 126, 11426, 2022; Lukens et al., Chemical Science, 2023; and Itoh et al., Journal of Luminescence, 2009).", "r²SCAN+U can choose the wrong magnetic order, or give one to a crystal that really has none."], "caution": "The crystal's structure or ground state is in some doubt; see the notes after the results.", "values": {"refractive_index_at_long_wavelengths": 1.9, "electronic_permittivity": 3.62, "refractive_index_at_589_nm": 2.02, "refractive_index_at_589_nm_by_polarisation": {"at 36° from a": 1.92, "at 6° from c": 1.99, "at 45° from b": 2.14}, "birefringence_at_long_wavelengths": 0.104, "birefringence_at_589_nm": 0.222, "abbe_number": null, "onset_of_direct_absorption_at_1_per_μm_eV": 2.2, "onset_above_band_gap_eV": 0.04, "onset_of_direct_absorption_at_10_per_μm_eV": 4.59, "direct_absorption_at_589_nm_per_μm": 0, "efficiency_of_an_ideal_solar_cell_0.5_μm_thick_by_direct_absorption_percent": 15.0}, "structure": {"cell": {"a": 7.344, "b": 7.836, "c": 8.956, "alpha": 74.84, "beta": 73.82, "gamma": 75.02}, "sites": [["Sr", "1a", 0, 0, 0], ["In", "2i", 0.4478, 0.3833, 0.2673], ["U", "1b", 0, 0, 0.5], ["Br", "2i", 0.1591, 0.6408, 0.5624], ["Br", "2i", 0.2241, 0.6189, 0.0211], ["Br", "2i", 0.2514, 0.0673, 0.6577], ["Br", "2i", 0.262, 0.0526, 0.1977]], "relaxed_in": "r²SCAN+U (U = 1 eV on uranium)", "starting_structure": "a calculated one from the Alexandria database"}, "ground_state": {"method": "r²SCAN+U", "program": "dft", "energy_above_hull_meV_per_atom": 69, "magnetic_order": "ferromagnetic", "kind_of_order_is_decided_in_this_method": false}, "notes_on_the_results": {"notes": ["Every transition is moved up by 0.91 eV, which makes the least direct gap 2.18 eV, as in HSE06. That is also its band gap, to within 0.02 eV.", "The transition across r²SCAN+U's least direct gap, at the zone-boundary point k = (0.5, 0.5, 0), is forbidden or nearly so: its Kane energy 2|p|²/m is under 0.01 eV. The first transition at that point whose mean Kane energy is 1 eV or more lies 2.42 eV higher.", "Some polarisation reaches 1 per μm at 2.18 eV, and at 3.42 eV all of them do, a spread of 1.24 eV. The first polarisation lies at 44° from b and the last at 36° from b, 73° apart. In between, the strongest absorption falls back to 0.45 per μm, at 3.14 eV.", "Up to 9 eV, the mean ε₂, smoothed by 0.1 eV, has peaks of 0.37 at 2.6 eV, 0.56 at 3.9 eV and 5.3 at 6.8 eV.", "The mean index rises by 0.0878 from 656 to 486 nm, for an Abbe number of 11.6, which doesn't count, since the crystal absorbs at or near those wavelengths.", "Sunlight (AM1.5G) offers 11.3 mA/cm² above the band gap of 2.16 eV, of which a film 500 nm thick on a mirror, with no reflection at its front, absorbs 8.8. With only the radiative loss of a perfect absorber with that gap, a film's efficiency would be 15.0%.", "In a magnet one shift for all transitions is crude, and those within an ion's own shell, which colour many such crystals, are missing. Local fields would lower the index and the absorption most for light polarised perpendicular to its layers. In our tests on four layered semiconductors, that index less the one within the layers was 0.2 to 0.6 too high, so a large birefringence may be half the real one, and a small one many times too small or of the wrong sign. With uranium, spin–orbit coupling could lower the edge by anything from almost nothing to about 1.2 eV, and no value from this spectrum is corrected for that. If p, d or f levels of uranium form a band edge, spin–orbit coupling mixes them, which can brighten a weak or forbidden transition, though not one that parity forbids, and can shrink the spread between polarisations. r²SCAN+U misplaces the f levels of uranium, so the transitions from or to them are unreliable.", "The remaining notes are on the crystal's structure and ground state.", "The crystal's relaxation moved far from the starting structure.", "The crystal's relaxation began in space group P2/m with 12 atoms in the primitive cell, and didn't keep that symmetry.", "The magnetic order is undecided, since the lowest states are too close to rank with confidence."]}, "run_times": {"this_property": ["HSE06 single point with band energies, 2 runs (12 atoms, 18 k-points, bands at 6 k-points, spin-polarised): 12 to 23 min each on 16 vCPUs (Intel Xeon).", "PBEsol+U single point, 2 runs (12 atoms, 8 k-points, spin-polarised): 22 s to 3.6 min each on 4 vCPUs (Intel Xeon).", "PBEsol+U search for the lowest filling of the orbitals (12 atoms, 8 k-points, spin-polarised, light settings): 4.2 min on 4 vCPUs (Intel Xeon).", "r²SCAN+U single point with independent-particle optics, 2 runs (12 atoms, 96 k-points, spin-polarised): 4.2 min (1 k-point for the optics, 39 empty bands) and 16 min (96 empty bands, k·p interpolation between the k-points) on 16 vCPUs (Intel Xeon).", "Together these used 15 vCPU-hours."]}}